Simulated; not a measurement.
{"formula": "Rb2NbI2Cl4", "space_group": "Fmmm", "property": "effective masses", "method": {"name": "r²SCAN+rVV10 without spin–orbit coupling or phonons, as the bare bands' conductivity masses, averaged over each edge's carriers at 300 K", "program": "The DFT code and BoltzTraP2 26.3.1", "known_error": "We have no test on magnets or on bands as narrow as its holes', whose masses depend strongly on the functional, and whose real carriers often hop as small polarons."}, "notes": ["A carrier's mass is the harmonic mean over directions.", "The distance to the next band is the least at one k-point, among the states within 0.1 eV of the edge.", "Spin–orbit coupling on its heavy atoms can change the masses markedly.", "The moments are held in their order, which a real crystal may have lost at 300 K. Another order, even of nearly the same energy, can halve or double a heavy mass.", "Values are capped at 50 mₑ. A heavier mass is only rough, and the interpolation's noise can make it far too light.", "The remaining notes are on the crystal's structure and ground state.", "Without a U, the gap in r²SCAN+rVV10 of a compound with moments on an open d shell can be several times too narrow.", "r²SCAN+rVV10 can choose the wrong magnetic order, or give one to a crystal that really has none."], "caution": "Some of these results are doubtful; see the notes after them.", "structure": {"cell": {"a": 10.074, "b": 10.865, "c": 10.748}, "sites": [["Rb", "8f", 0.25, 0.25, 0.25], ["Nb", "4a", 0, 0, 0], ["I", "8i", 0, 0, 0.2632], ["Cl", "8g", 0.2354, 0, 0], ["Cl", "8h", 0, 0.2255, 0]], "relaxed_in": "r²SCAN+rVV10", "starting_structure": "a calculated one, made by putting other elements into a structure from the Materials Project or the Crystallography Open Database and relaxing it with the learned potential PET-OMat"}, "values": {"electron_mass_mₑ": 1.5, "electron_masses_by_direction_mₑ": {"along c": 0.83, "along a": 1.2, "along b": "over 50"}, "electron_density_of_states_mass_mₑ": 2.3, "effective_density_of_conduction_states_at_300_K_per_cm3": 9e+19, "distance_to_the_next_conduction_band_of_its_spin_eV": 0.27, "hole_mass_mₑ": 14, "hole_masses_by_direction_mₑ": {"along b": 8.7, "along c": 11, "along a": "over 50"}, "hole_density_of_states_mass_mₑ": 11, "effective_density_of_valence_states_at_300_K_per_cm3": 9.1e+20, "distance_to_the_next_valence_band_of_its_spin_eV": 1.31}, "ground_state": {"method": "r²SCAN+rVV10", "program": "dft", "energy_above_hull_meV_per_atom": 17, "magnetic_order": "antiferromagnetic"}, "notes_on_the_results": {"notes": ["Electrons: 0.83 mₑ along c, 1.20 along a and 8000 along b, with a harmonic mean of 1.47. Their density-of-states mass, with all bands and valleys, is 2.34 mₑ. At the edge's own wavevector, the next band of its spin lies 0.44 eV higher. Among the states within 0.1 eV of the edge, that vertical distance falls to about 0.27 eV.", "Holes: 8.68 mₑ along b, 10.9 along c and 180 along a, with a harmonic mean of 14.1. Their density-of-states mass, with all bands and valleys, is 11.0 mₑ. At the edge's own wavevector, the next band of its spin lies 1.65 eV lower. Among the states within 0.1 eV of the edge, that vertical distance falls to about 1.31 eV.", "The gap of these bands, 0.38 eV, is well under HSE06's, 1.45, so their edges may be other states than the real ones, or have other shapes.", "The magnetic cell is twice as large as the crystal's primitive cell. That folds the bands, so the next band can be the same one, brought from another wavevector."]}, "run_times": {"this_property": ["r²SCAN+rVV10 single point with band energies, 6 runs (18 atoms, 64 k-points, spin-polarised): from 7 s (bands at 2 k-points) to 2.0 min (bands at 320 k-points) on 16 vCPUs, summing to 6.2 min.", "BoltzTraP2, band interpolation and Boltzmann transport (18 atoms, 8 bands, 244 irreducible k-points): 3 s on 4 vCPUs (AMD EPYC).", "Together these used 99 vCPU-minutes."]}}